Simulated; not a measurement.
{"material": "amorphous Ge₄₀S₆₀", "family": "infrared chalcogenide glasses", "design": {"base": "S", "second": "Ge", "second_percent": 40, "third": null, "third_percent": 0, "fourth": null, "fourth_percent": 0}, "nominal_atomic_percent": {"Ge": 40.0, "S": 60.0}, "method": "One cell of this glass, which learned potentials quenched from the melt and DFT then relaxed. One cell's values scatter about the glass's. The melts were cooled under a load, which was chosen to bring six trial glasses near their measured densities. So fast a quench leaves more disorder than a real glass has, and the composition may really crystallise or unmix. VASP then calculated the cells in r²SCAN+rVV10 at one k-point, without spin. A cell counts as relaxed if no force is over 0.15 eV/Å. A learned potential proposes how the ions follow a strain or a field, and directions in which it slides are pinned. That can leave one cell's modulus a fifth too high. The moduli are Voigt's averages, an upper bound. Neighbours are counted within 0.4 Å of the sum of their covalent radii but not across four-membered rings, and their means are over the atoms. The mean bond length averages each kind of bond's median. The formation energy is from the elements' crystals and molecules, whose runs had their own cutoff and k-meshes, with no correction. The electrons' responses are plain r²SCAN's. The spectrum is of independent electrons on a finer mesh, with the empty bands raised by HSE06's shift. Tauc's line is fitted where α is 100,000 to 400,000 per cm. The index is at 1550 nm, from that spectrum alone. The index leaves out the defects' absorption, below the Tauc gap or under 0.25 eV in r²SCAN. A nearly gapless cell's index can be a fifth from the others'.", "check_against_measurements": {"summary": "Against measurements on chalcogenide films and glasses, this method's mean error, and its root-mean-square error in a change, were: density 3% low and 4% (32 cases, and 1 with no value); Young's modulus 14% low and 20% (32 cases); index 7% high and 11% (18 cases); dielectric constant κ 4% high and 24% (8 cases, and 2 with no value); Tauc gap 22% low and 29% (27 cases). Over amorphous materials of all sorts, they were 1% high and 2% for 50 bond lengths, and 1% high and 13% for 53 coordination numbers. Between like materials the Tauc gap did no better than predicting no change. There were too few cases to judge dielectric constant κ. No formation energy or thermal conductivity was compared.", "properties": {"density": {"bar": "met", "least_change_taken_as_resolved": "10%"}, "Young's modulus": {"bar": "missed, with an error in a change of 20%, against a bar of 13% and 44% for predicting no change", "least_change_taken_as_resolved": "22%"}, "refractive index": {"bar": "missed, with an error in a change of 11%, against a bar of 3.5% and 22% for predicting no change", "least_change_taken_as_resolved": "13%"}, "mean bond length": {"bar": "missed, with an error in a change of 2.7% among films, against a bar of 2% and 22% for predicting no change", "least_change_taken_as_resolved": "4%"}, "mean coordination number": {"bar": "missed, with an error in a change of 13% (15% among films), against a bar of 10% and 69% for predicting no change", "least_change_taken_as_resolved": "17%"}}, "failed": {"Tauc gap, between like materials": "an error in a change of 29%, against a bar of 9% and 24% for predicting no change"}}, "atoms_in_the_cell": {"Ge": 40, "S": 60}, "density_g_per_cm3": 3.194, "youngs_modulus_gpa": 28.089, "mean_coordination": 2.74, "mean_bond_length_angstrom": 2.273, "formation_energy_ev_per_atom": -0.251, "static_dielectric_constant": 10.248, "refractive_index": 2.475, "tauc_gap_ev": 1.478, "bulk_modulus_gpa": 19.819, "shear_modulus_gpa": 11.113, "electronic_dielectric_constant": 6.143, "hse06_gap_between_levels_at_gamma_ev": 1.458, "failures": [], "structure_from_the_learned_potential": {"cubic_cell_side_angstrom": 13.486, "positions_angstrom": {"Ge": [[3.416, 0.856, 8.269], [13.462, 4.536, 4.221], [6.674, 11.132, 6.334], [5.528, 6.471, 0.552], [3.2, 6.038, 1.342], [8.047, 0.023, 10.768], [12.434, 7.403, 2.792], [10.34, 3.719, 1.284], [5.359, 0.738, 6.622], [12.8, 1.36, 4.642], [9.055, 7.441, 1.449], [12.831, 11.714, 5.802], [12.27, 6.511, 10.008], [2.024, 8.885, 3.309], [3.541, 6.57, 5.185], [1.593, 2.761, 10.984], [12.942, 10.799, 2.374], [9.511, 2.843, 9.981], [1.081, 6.325, 0.006], [11.761, 0.819, 7.983], [8.805, 12.752, 0.447], [12.827, 9.779, 8.833], [4.38, 4.806, 11.318], [10.836, 0.272, 1.662], [4.165, 7.351, 9.379], [2.88, 4.515, 7.871], [0.037, 13.17, 9.353], [9.314, 9.312, 7.482], [2.057, 12.149, 8.272], [5.31, 3.83, 5.544], [3.983, 11.945, 11.047], [12.124, 4.627, 11.659], [9.751, 6.19, 8.633], [10.88, 4.436, 3.623], [6.67, 9.706, 9.471], [7.749, 2.706, 3.357], [6.109, 8.587, 12.548], [5.598, 0.09, 4.218], [8.028, 10.491, 1.046], [5.16, 12.516, 0.864]], "S": [[3.729, 8.721, 4.724], [9.584, 1.067, 8.62], [4.841, 4.943, 9.038], [8.465, 7.281, 7.209], [0.892, 0.664, 11.234], [2.905, 5.278, 3.47], [0.368, 7.913, 4.433], [5.477, 11.335, 4.515], [3.116, 6.614, 11.418], [12.584, 12.466, 0.983], [9.826, 12.586, 11.999], [8.753, 10.414, 9.342], [8.315, 9.016, 12.808], [3.189, 3.215, 6.1], [0.532, 3.91, 12.66], [12.41, 8.947, 1.196], [0.793, 13.263, 5.248], [5.948, 10.769, 11.37], [11.089, 12.442, 6.909], [9.041, 9.463, 2.647], [10.513, 6.766, 3.731], [1.621, 11.011, 2.883], [0.356, 8.112, 9.94], [4.177, 0.212, 2.472], [11.499, 8.975, 7.234], [8.191, 3.094, 1.223], [7.108, 13.001, 7.343], [6.585, 2.639, 6.852], [6.799, 0.268, 13.434], [5.582, 3.321, 3.415], [2.527, 10.683, 9.998], [0.853, 10.448, 7.141], [4.841, 0.097, 9.917], [10.498, 5.216, 13.037], [1.124, 3.832, 9.063], [9.005, 3.856, 4.788], [13.236, 5.521, 1.92], [7.731, 0.461, 3.627], [11.711, 10.657, 4.211], [5.422, 9.769, 7.661], [6.26, 4.977, 12.476], [12.314, 11.415, 10.221], [2.629, 8.268, 1.27], [3.655, 2.778, 11.803], [6.863, 6.793, 2.216], [8.394, 4.526, 9.057], [11.686, 2.846, 10.429], [5.772, 10.407, 1.327], [8.594, 10.276, 5.65], [6.476, 7.626, 10.329], [11.8, 5.587, 8.014], [10.282, 7.465, 10.391], [2.157, 6.438, 7.004], [10.808, 0.701, 3.872], [12.275, 2.472, 6.52], [3.295, 12.368, 13.105], [11.569, 2.021, 0.508], [8.137, 2.254, 11.536], [5.577, 6.01, 5.887], [0.569, 2.507, 3.285]]}}, "structure_relaxed_by_dft": {"cubic_cell_side_angstrom": 13.591, "positions_angstrom": {"Ge": [[3.312, 0.818, 8.024], [0.074, 4.579, 4.25], [6.709, 11.216, 6.399], [5.731, 6.624, 0.523], [3.443, 6.02, 1.447], [8.238, 13.586, 10.668], [12.535, 7.412, 2.818], [10.458, 3.678, 1.318], [5.411, 0.75, 6.584], [12.92, 1.361, 4.625], [9.068, 7.537, 1.322], [12.945, 11.782, 5.832], [12.345, 6.584, 10.156], [2.036, 8.898, 3.352], [3.55, 6.599, 5.265], [1.577, 2.791, 11.071], [13.036, 10.829, 2.413], [9.593, 2.877, 10.047], [1.262, 6.351, 0.164], [11.924, 0.833, 7.99], [8.834, 12.797, 0.42], [12.899, 9.866, 8.894], [4.397, 4.848, 11.492], [10.911, 0.207, 1.647], [4.168, 7.44, 9.521], [2.913, 4.575, 7.981], [0.112, 13.297, 9.372], [9.352, 9.35, 7.525], [2.114, 12.16, 8.305], [5.371, 3.877, 5.623], [4.204, 12.228, 10.993], [12.229, 4.668, 11.792], [9.823, 6.239, 8.737], [10.998, 4.436, 3.678], [6.679, 9.834, 9.595], [7.812, 2.732, 3.381], [5.588, 8.868, 12.775], [5.67, 0.077, 4.208], [8.007, 10.55, 1.033], [5.2, 12.681, 0.853]], "S": [[3.715, 8.763, 4.814], [9.748, 1.114, 8.632], [4.83, 5.006, 9.178], [8.546, 7.298, 7.274], [0.812, 0.692, 11.301], [2.86, 5.321, 3.576], [0.358, 7.956, 4.472], [5.485, 11.438, 4.588], [3.118, 6.649, 11.568], [12.72, 12.534, 1.044], [9.872, 12.605, 12.078], [8.823, 10.421, 9.395], [7.975, 8.998, 12.988], [3.247, 3.267, 6.189], [0.53, 3.908, 12.753], [12.528, 8.977, 1.231], [0.792, 13.331, 5.229], [6.244, 11.3, 11.252], [11.211, 12.549, 6.942], [9.144, 9.571, 2.588], [10.608, 6.786, 3.72], [1.623, 11.033, 2.913], [0.299, 8.229, 10.092], [4.202, 0.235, 2.504], [11.561, 9.062, 7.297], [8.293, 3.048, 1.24], [7.136, 13.113, 7.391], [6.635, 2.648, 6.931], [6.862, 0.296, 13.562], [5.622, 3.328, 3.485], [2.722, 10.838, 10.082], [0.835, 10.469, 7.201], [4.69, 0.45, 9.86], [10.634, 5.258, 13.22], [1.129, 3.806, 9.105], [9.094, 3.846, 4.821], [13.383, 5.523, 1.972], [7.81, 0.471, 3.659], [11.798, 10.703, 4.262], [5.5, 9.826, 7.715], [6.249, 4.852, 12.654], [12.462, 11.562, 10.25], [2.693, 8.254, 1.336], [3.613, 2.827, 11.951], [7.119, 6.587, 2.234], [8.464, 4.556, 9.124], [11.758, 2.892, 10.523], [5.766, 10.608, 1.464], [8.622, 10.332, 5.691], [6.365, 7.794, 10.489], [11.894, 5.658, 8.147], [10.32, 7.485, 10.53], [2.131, 6.445, 7.056], [10.91, 0.7, 3.863], [12.429, 2.479, 6.52], [3.429, 12.566, 13.07], [11.632, 1.958, 0.467], [8.203, 2.213, 11.563], [5.603, 6.066, 5.971], [0.632, 2.514, 3.314]]}}, "run_times": ["melt and quench on a learned NEP in LAMMPS, and an anneal on PET-MAD-S 1.6, 6 runs (100 atoms): 980 to 1,193 s each on 4 vCPUs (AMD EPYC).", "r²SCAN+rVV10 relaxation in VASP, 6 runs (100 atoms): 338 to 1,505 s each on 16 vCPUs (AMD EPYC, Intel Xeon).", "r²SCAN response to a field in VASP, 4 runs (100 atoms): 1,315 to 2,049 s each on 16 vCPUs (AMD EPYC, Intel Xeon).", "r²SCAN+rVV10 force constants in VASP, 4 runs (100 atoms): 537 to 907 s each on 16 vCPUs (AMD EPYC, Intel Xeon).", "r²SCAN+rVV10 elastic constants in VASP, 5 runs (100 atoms): 734 to 1,054 s each on 16 vCPUs (AMD EPYC, Intel Xeon).", "HSE06 levels in VASP, 4 runs (100 atoms): 111 to 272 s each on 16 vCPUs (AMD EPYC).", "r²SCAN optical spectrum in VASP, 4 runs (100 atoms): 460 to 781 s each on 16 vCPUs (AMD EPYC, Intel Xeon).", "r²SCAN+rVV10 elastic constants in VASP, with no result: 1,300 s on 16 vCPUs (AMD EPYC)."]}